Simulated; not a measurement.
{"formula": "C4H5N3O5", "space_group": "P-1", "property": "Bader charges", "method": {"name": "r²SCAN+rVV10, with Bader's analysis of the density", "program": "our DFT code", "known_error": "In our tests on over 100 crystals, our DFT code's and VASP's mean charges of an element differed by 0.01 e in the median, and by about 0.3 e at most, in perchlorates, where our DFT code's match a calculation with all the electrons."}, "notes": ["Sites are numbered by element in the order of the structure's list, and are given only where an element's atoms differ by 0.05 e or more.", "A Bader charge is not an oxidation state: in a salt it's usually smaller, and in an alloy it also counts how the atoms share the space.", "Our own script averages the atoms' charges, and gives any maximum of the density on a bond between two like atoms of a non-metal or metalloid to those atoms.", "The remaining notes are on the crystal's structure and ground state.", "In a crystal of molecules, the gap in r²SCAN+rVV10 was typically 35 to 45% narrower than by G₀W₀ in our tests."], "structure": {"cell": {"a": 6.172, "b": 6.803, "c": 8.018, "alpha": 100, "beta": 89.7, "gamma": 109.78}, "sites": [["C", "2i", 0.0677, 0.1611, 0.3557], ["C", "2i", 0.1566, 0.0649, 0.8384], ["C", "2i", 0.2534, 0.9081, 0.7951], ["C", "2i", 0.2541, 0.2687, 0.4893], ["H", "2i", 0.1288, 0.627, 0.6146], ["H", "2i", 0.1961, 0.7909, 0.2722], ["H", "2i", 0.2482, 0.5895, 0.1827], ["H", "2i", 0.406, 0.8879, 0.8423], ["H", "2i", 0.5251, 0.2355, 0.5888], ["O", "2i", 0.1284, 0.3684, 0.9914], ["O", "2i", 0.2645, 0.4329, 0.5849], ["O", "2i", 0.2669, 0.6864, 0.2906], ["O", "2i", 0.3952, 0.1637, 0.4941], ["O", "2i", 0.429, 0.2846, 0.0402], ["N", "2i", 0.0416, 0.9784, 0.2545], ["N", "2i", 0.1075, 0.7665, 0.6722], ["N", "2i", 0.244, 0.2511, 0.9639]], "relaxed_in": "r²SCAN+rVV10", "starting_structure": "a measured one from the Crystallography Open Database"}, "values": {"mean_charges_e": {"C": 1.07, "H": 0.54, "O": -0.94, "N": -0.76}, "charges_of_unlike_sites_e": {"C1": 1.08, "C2": 0.87, "C3": 0.54, "C4": 1.77, "H1": 0.56, "H2": 0.64, "H3": 0.63, "H4": 0.21, "H5": 0.67, "O1": -0.49, "O2": -1.23, "O3": -1.25, "O4": -1.23, "O5": -0.49, "N1": -1.24, "N2": -1.33, "N3": 0.3}, "mean_basin_volumes_Å3": {"C": 7.1, "H": 2.4, "O": 16.3, "N": 11.3}}, "ground_state": {"method": "r²SCAN+rVV10", "program": "our DFT code", "energy_above_hull_meV_per_atom": 313, "magnetic_order": "none"}, "notes_on_the_results": {"notes": ["The remaining notes are on the crystal's structure and ground state.", "Its volume ends 7% smaller than in the measured structure from which it began. The calculation leaves out thermal and zero-point expansion.", "Another structure of this formula, a measured one (COD 2207159) in space group Cmc2_1, made of separate C₄H₃O₄N₃ and H₂O groups whose atoms are bonded differently, lies 106 meV per atom below the crystal."]}, "run_times": {"this_property": ["Our DFT code, r²SCAN+rVV10 single point with Bader charges (34 atoms, 120 k-points): 24 s on 16 vCPUs (Intel Xeon)."]}}